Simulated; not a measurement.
{"formula": "AgCuTiTe3", "space_group": "C2/m", "property": "refractive index and optical absorption", "method": {"name": "r²SCAN+rVV10 by independent particles, moved to HSE06's gap, without excitons, local fields, phonons or spin–orbit coupling", "program": "dft", "known_error": "In our tests on 54 crystals with direct gaps over 1.2 eV, it missed the refractive index measured below the gap by 3% on average, while Abbe numbers were about a quarter too high, and absorption near the edge was often only half the measured."}, "notes": ["The onsets share the error of HSE06's gap. In our tests on nine compounds of Cu with an early transition metal, HSE06 was usually too wide, by 0.3 eV on average, and in two such oxides of Ag it was within 0.25.", "Coordinates of k are in the reciprocal axes of the conventional cell.", "The remaining notes are on the crystal's structure and ground state.", "r²SCAN+rVV10 puts Cu's and Ag's filled d levels too high, so such a compound's gap is typically 0.6 to 1.1 eV too narrow, and can close."], "caution": "Some of these results are doubtful; see the notes after them.", "values": {"refractive_index_at_long_wavelengths": 4.26, "electronic_permittivity": 18.2, "refractive_index_at_589_nm": 3.65, "refractive_index_at_589_nm_by_polarisation": {"along b": 3.28, "at 15° from c": 3.73, "at 19° from a": 3.95}, "birefringence_at_long_wavelengths": 0.767, "birefringence_at_589_nm": 0.673, "abbe_number": null, "onset_of_direct_absorption_at_1_per_μm_eV": 0.71, "onset_above_band_gap_eV": 0.18, "onset_of_direct_absorption_at_10_per_μm_eV": 0.91, "direct_absorption_at_589_nm_per_μm": 37, "efficiency_of_an_ideal_solar_cell_0.5_μm_thick_by_direct_absorption_percent": 14.9}, "structure": {"cell": {"a": 20.489, "b": 4.057, "c": 7.108, "beta": 94.46}, "sites": [["Ag", "4i", 0.0394, 0, 0.172], ["Cu", "4i", 0.283, 0, 0.5709], ["Ti", "4i", 0.3513, 0, 0.9276], ["Te", "4i", 0.0981, 0, 0.8376], ["Te", "4i", 0.2461, 0, 0.2107], ["Te", "4i", 0.4094, 0, 0.606]], "relaxed_in": "r²SCAN+rVV10", "starting_structure": "a calculated one, made by putting other elements into a structure from the Materials Project or the Crystallography Open Database and relaxing it with the learned potential PET-OMat"}, "ground_state": {"method": "r²SCAN+rVV10", "program": "dft", "energy_above_hull_meV_per_atom": 37, "magnetic_order": "none"}, "notes_on_the_results": {"notes": ["Every transition is moved up by 0.44 eV, which makes the least direct gap 0.71 eV, as in HSE06. The band gap in HSE06 is 0.53 eV, and without phonons nothing is absorbed between the two.", "The transition across r²SCAN+rVV10's least direct gap, at a point near k = (0.71, 0.01, −0.09), is weak: its Kane energy 2|p|²/m is 0.26 eV, as a mean over polarisations. The first transition at that point whose mean Kane energy is 1 eV or more lies 2.64 eV higher.", "Some polarisation reaches 1 per μm at 0.71 eV, and at 0.79 eV all of them do, a spread of 0.08 eV. The first polarisation lies along b and the last at 36° from c, 90° apart.", "Up to 8 eV, the mean ε₂, smoothed, has peaks of 16 at 2.7 eV and 8.6 at 6.1 eV.", "Light of 589 nm lies above the direct gap, so the index there is the real part of a complex one, which we haven't tested and which can change fast with the wavelength. The mean index doesn't rise from 656 nm to 486, where it is 3.88 and 3.74, so it has no Abbe number.", "Sunlight (AM1.5G) offers 65.6 mA/cm² above the band gap of 0.53 eV, of which a film 500 nm thick on a mirror, with no reflection at its front, absorbs 59.9 by direct transitions. With only the radiative loss of a perfect absorber with that gap, a film's efficiency would be 14.9%. That is as uncertain as the absorption near the edge.", "The shift exceeds the gap that it corrects, so the strength of the absorption near the edge is uncertain. If p, d or f levels of Te form a band edge, spin–orbit coupling mixes them, which can brighten a weak or forbidden transition, though not one that parity forbids, and can shrink the spread between polarisations.", "Spin–orbit coupling, which is left out, narrows the least direct gap by 0.08 eV, and may move the onsets by as much."]}, "run_times": {"this_property": ["HSE06 single point with band energies, 3 runs (12 atoms, 64 k-points): from 38 s (bands at 7 k-points) to 47 s (bands at 15 k-points) on 16 vCPUs (AMD EPYC), summing to 2.1 min.", "HSE06 single point (12 atoms, 64 k-points): 2.3 min on 16 vCPUs (AMD EPYC).", "r²SCAN+rVV10 single point with independent-particle optics, 2 runs (12 atoms, 135 k-points): 22 s (1 k-point for the optics, 26 empty bands) and 15 min (65 empty bands) on 16 vCPUs (AMD EPYC).", "Together these used 5.4 vCPU-hours."]}}